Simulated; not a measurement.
{"formula": "Cs2SiTe2S", "space_group": "C2/m", "property": "spin–orbit splittings at the band edges", "method": {"name": "r²SCAN with spin–orbit coupling", "program": "dft", "known_error": "In our tests on 11 semiconductors with no atom heavier than tellurium, r²SCAN's split-off energies were typically 5% under the measured ones (in Carrier and Wei, arXiv:cond-mat/0403409), while its gaps are usually too narrow, and its spin splittings have had only one test against measurement (Sakano et al., arXiv:1205.3005)."}, "notes": ["The bands, and so the gap, were made self-consistent with spin–orbit coupling, with no atom moved.", "The crystal has an inversion, which with time reversal keeps every level twofold, so no band's spins are split.", "Coordinates of k are in the reciprocal axes of the conventional cell.", "The remaining notes are on the crystal's structure and ground state.", "The gap in r²SCAN+rVV10 is typically 20 to 30% too narrow, by our tests.", "With spin–orbit coupling a gap in r²SCAN+rVV10 is usually too narrow, so it needn't be nearer the real one than the gap without."], "structure": {"cell": {"a": 14.956, "b": 7.602, "c": 10.806, "beta": 127.55}, "sites": [["Cs", "4i", 0.0794, 0, 0.3371], ["Cs", "4i", 0.2755, 0, 0.1712], ["Si", "4i", 0.397, 0, 0.8333], ["Te", "4i", 0.2069, 0, 0.7638], ["Te", "4i", 0.4046, 0, 0.6128], ["S", "4g", 0, 0.2864, 0]], "relaxed_in": "r²SCAN+rVV10", "starting_structure": "a calculated one from the Open Quantum Materials Database"}, "values": {"r²SCAN_gap_without_the_coupling_eV": 2.35, "r²SCAN_gap_with_the_coupling_eV": 2.24, "valence_top_at": "zone-boundary point k = (1, 0, −0.5)", "conduction_bottom_at": "zone-boundary point k = (1, 0, −0.5)", "valence_spin_splitting_meV": 0, "valence_spin_splitting_coefficient_α_eV_Å": 0, "conduction_spin_splitting_meV": 0, "conduction_spin_splitting_coefficient_α_eV_Å": 0}, "ground_state": {"method": "r²SCAN+rVV10", "program": "dft", "energy_above_hull_meV_per_atom": 0, "magnetic_order": "none"}, "notes_on_the_results": {"notes": ["Without the coupling, the valence edge at the zone-boundary point k = (1, 0, −0.5) has three levels within 217 meV. With it, the second pair of levels there lies 183 meV lower than the first, and the third 370 meV lower. The closest fit to one threefold level has a split-off energy of 235 meV. That doesn't count as a value, since without the coupling another level lies only 99 meV beyond them, and may be among those pairs.", "Without the coupling, the conduction edge isn't a threefold level that lies clear of the other bands, so it gets no split-off energy."]}, "run_times": {"this_property": ["r²SCAN single point (12 atoms, 24 k-points): 11 s on 4 vCPUs (Intel Xeon).", "r²SCAN single point (12 atoms, 96 k-points): 9 s on 16 vCPUs (Intel Xeon).", "r²SCAN single point with band energies (12 atoms, 24 k-points, bands at 65 k-points): 11 s on 16 vCPUs (Intel Xeon).", "r²SCAN single point with band energies, 2 runs (12 atoms, 24 k-points): 12 s (bands at 11 k-points) and 16 s (bands at 18 k-points) on 4 vCPUs (Intel Xeon).", "r²SCAN+SOC single point with band energies (12 atoms, 24 k-points, with a search for the band edges over many further k-points): 21 s on 16 vCPUs (Intel Xeon).", "Together these used 14 vCPU-minutes."]}}